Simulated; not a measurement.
{"formula": "Co2GaAl", "space_group": "Fm-3m", "property": "Bader charges", "method": {"name": "r²SCAN, with Bader's analysis of the density", "program": "our DFT code", "known_error": "In our tests on over 100 crystals, our DFT code's and VASP's mean charges of an element differed by 0.01 e in the median, and by about 0.3 e at most, in perchlorates, where our DFT code's match a calculation with all the electrons."}, "notes": ["A Bader charge is not an oxidation state: in a salt it's usually smaller, and in an alloy it also counts how the atoms share the space.", "Our own script averages the atoms' charges, and gives any maximum of the density on a bond between two like atoms of a non-metal or metalloid to those atoms.", "Electrons between the atoms, as in an electride, count as an atom's unless the density has a maximum there.", "The remaining notes are on the crystal's structure and ground state.", "r²SCAN puts the magnetic metals Cr, Fe and Co too low in energy beside many of their compounds, so one that has been made can seem unstable, most of all where that element is among its competing phases.", "r²SCAN can give a metal moments that are too large, or that the real one lacks, and can choose the wrong order."], "caution": "The crystal's structure or ground state is in some doubt; see the notes after the results.", "structure": {"cell": {"a": 5.69}, "sites": [["Co", "8c", 0.25, 0.25, 0.25], ["Ga", "4a", 0, 0, 0], ["Al", "4b", 0.5, 0.5, 0.5]], "relaxed_in": "r²SCAN", "starting_structure": "a calculated one from the Alexandria database"}, "values": {"mean_charges_e": {"Co": -1.09, "Ga": 0.18, "Al": 2.0}, "mean_basin_volumes_Å3": {"Co": 14.6, "Ga": 11.7, "Al": 5.1}}, "ground_state": {"method": "r²SCAN", "program": "our DFT code", "energy_above_hull_meV_per_atom": 2, "magnetic_order": "antiferromagnetic"}, "notes_on_the_results": {"notes": ["The remaining notes are on the crystal's structure and ground state.", "In its magnetic order, a distortion strains the crystal by up to 2.2%, which is averaged out in the structure that is given."]}, "run_times": {"this_property": ["Our DFT code, r²SCAN single point with Bader charges (8 atoms, 972 k-points, spin-polarised): 63 s on 4 vCPUs (AMD EPYC)."]}}